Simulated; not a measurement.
{"formula": "SnO", "space_group": "P4/nmm", "property": "relaxed structure and ground state", "method": {"name": "rev-vdW-DF2", "program": "VASP 6.6.1", "in_general": "The crystal is relaxed with density functional theory in VASP, a plane-wave PAW code, using rev-vdW-DF2, a nonlocal van der Waals functional, with spin. DFT starts from a learned potential's guess (PET-MAD or PET-OMat) where that lies near the starting structure, and from the starting structure too where the guess goes far. A few collinear magnetic orders are tried wherever a moment survives, and the relaxation keeps the starting symmetry unless such an order lowers it. All this is at 0 K, for perfectly ordered crystals, without zero-point energy, spin–orbit coupling or a Hubbard U. VASP gives the energies, forces and stresses, and our own optimiser moves the atoms and the cell, with the stress corrected for the finite cutoff."}, "values": {"volume_Å3_per_atom": 17.99, "density_g_per_cm3": 6.22, "formation_energy_eV_per_atom": -1.408, "band_gap_eV": 0.26, "least_direct_gap_eV": 2.08, "magnetic_order": "none"}, "structure": {"origin_choice": 2, "cell": {"a": 3.844, "c": 4.87}, "sites": [["Sn", "2c", 0.25, 0.25, 0.2375], ["O", "2a", 0.75, 0.25, 0]], "relaxed_in": "rev-vdW-DF2", "starting_structure": "a measured one from the Crystallography Open Database", "before_relaxation": {"space_group": "P4/nmm", "origin_choice": 2, "cell": {"a": 3.799, "c": 4.841}, "sites": [["Sn", "2c", 0.25, 0.25, 0.2369], ["O", "2a", 0.75, 0.25, 0]]}}, "measured": ["Measured at an unlisted temperature: a = 3.799 Å and c = 4.841 Å (Izumi, Journal of Solid State Chemistry, 1981; COD 1100021). The relaxed volume is 3.0% larger. In the measured cell, the relaxed fractional coordinates put every atom within 0.01 Å of its measured place."], "notes_on_the_results": {"notes": ["Relaxed SnO: space group P4/nmm, 4 atoms in the primitive cell, 17.99 Å³ per atom, 6.22 g/cm³", "Neighbours: Sn has 4 O at 2.24 Å [SnO₄, all to one side, with angles of 75 and 118°]. O has 4 Sn at 2.24 Å. The shortest Sn–Sn distance is 3.57 Å.", "The strongest bonds, judged by their lengths, form layers, and the shortest contact between those is Sn–Sn at 3.73 Å.", "Formation energy: −1.408 eV per atom, from grey Sn (space group Fd-3m) and O₂ molecules.", "Magnetism: no moments survive from a start with parallel spins.", "Band gap (rev-vdW-DF2): 0.26 eV, indirect, from a point near k = (0.06, 0.06, 0) to M. The least direct gap is 2.08 eV, at a point near k = (0, 0, 0.13). Here k is in the reciprocal axes of the conventional cell."]}, "run_times": {"this_calculation": ["VASP, rev-vdW-DF2 single point (4 atoms, 64 k-points, spin-polarised, light settings): 21 s on 16 vCPUs (AMD EPYC).", "The learned potential PET-OMat, finite-difference Hessian to precondition DFT's relaxation, 2 runs (4 atoms): 9 to 10 s each on 4 vCPUs (AMD EPYC).", "VASP, rev-vdW-DF2 relaxation, 2 runs (4 atoms): 69 s (256 k-points, 3 steps) and 79 s (108 k-points, 4 steps) on 16 vCPUs.", "VASP, rev-vdW-DF2 single point with band energies (4 atoms, 256 k-points, bands at 180 k-points): 57 s on 16 vCPUs (Intel Xeon).", "Together these used 62 vCPU-minutes."]}}